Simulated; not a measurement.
{"formula": "Y8SbTe4Se3", "space_group": "R-3m", "property": "plasma frequency and Fermi velocity", "method": {"name": "r²SCAN+rVV10", "program": "The DFT code and BoltzTraP2 26.3.1", "known_error": "In our tests on 28 metals, its plasma frequencies missed the measured ones by 13% in the median and were mostly too high, most of all in the magnets Fe and FeSn, at 1.7 and 2.6 times the measured."}, "notes": ["BoltzTraP2 interpolated the bands from 417 irreducible k-points. The sums over the Fermi surface are at 300 K, without spin–orbit coupling. The plasma frequency is Drude's, unscreened. All electrons are taken to have one mean free path λ, which isn't calculated. Correlations that make electrons heavier are left out."], "structure": {"cell": {"a": 8.442, "c": 21.067}, "sites": [["Y", "6c", 0, 0, 0.2618], ["Y", "18h", 0.161, 0.839, 0.5928], ["Sb", "3a", 0, 0, 0], ["Te", "3b", 0, 0, 0.5], ["Te", "9d", 0.5, 0, 0.5], ["Se", "9e", 0.5, 0, 0]], "relaxed_in": "r²SCAN+rVV10", "starting_structure": "a calculated one from the Alexandria database"}, "values": {"plasma_frequency_eV": 3.17, "rms_fermi_velocity_1e5_m_per_s": 4.82, "resistivity_times_mean_free_path_1e-16_ohm_m2": 26.3, "lowest_plasma_frequency_eV": 2.43, "highest_plasma_frequency_eV": 3.47, "resistivity_times_mean_free_path_along_best_axis_1e-16_ohm_m2": 22.3, "resistivity_times_mean_free_path_along_worst_axis_1e-16_ohm_m2": 41.0}, "ground_state": {"method": "r²SCAN+rVV10", "program": "dft", "energy_above_hull_meV_per_atom": 40, "magnetic_order": "none"}, "notes_on_the_results": {"notes": ["The plasma frequency is 3.47 eV in the ab plane and 2.43 along c, with a root mean square of 3.17. On their own k-mesh, these sums have 0.45 states per eV and atom at the Fermi level.", "The resistivity times λ is 22.3 × 10⁻¹⁶ Ω m² in the ab plane and 41.0 along c, with a harmonic mean of 26.3."]}, "run_times": {"this_property": ["r²SCAN+rVV10 single point with band energies, 7 runs (16 atoms, 5×5×5 k-mesh): from 15 s (bands at 32 k-points) to 46 s (bands at 320 k-points) on 16 vCPUs, summing to 3.4 min.", "BoltzTraP2, band interpolation and Boltzmann transport, 4 runs (16 atoms): from 3 s (6 bands, 32 irreducible k-points) to 4 s (7 bands, 417 irreducible k-points) on 4 vCPUs (AMD EPYC), summing to 15 s.", "Together these used 55 vCPU-minutes."]}}